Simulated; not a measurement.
{"material": "amorphous SiO₂/largely crystalline HfO₂ with an oxide layer of 50% Bi and 50% Zr", "family": "dipole layers between amorphous silica and largely crystalline hafnia", "design": {"dopant": "Bi", "codopant": "Zr", "share": 50}, "added_cations_1e14_per_cm2": {"Bi": 3.63, "Zr": 3.63}, "method": "Learned potentials made this structure. NEP89 quenched the two films, and PET-MAD relaxed them, and then, with every mass set to 25 u, melted the middle of the stack at 5000 K, held it at 3200 K for 4.5 ps, cooled it to 1400 K in 9 ps and then to 100 K, and relaxed it. r²SCAN at 500 eV (PAW, Γ point, dipole correction) then relaxed it for up to 12 steps, towards 0.12 eV/Å. Atoms tagged 0 stayed where the potentials put them, and those tagged 2 moved as one body. The undoped stacks' and crystalline oxides' values were calculated beforehand in the DFT code, with the same PAW files. A threshold shift is the vacuum step of a blank, which is the same stack with a layer of HfO₂, less this stack's.", "check_against_measurements": "This method missed its check: for six elements, differences between mean shifts were 0.32 V off, where 0.25 was allowed and predicting no change gives 0.44. That supports a large change's direction, and not its size. The other quantities are unchecked. No measured shift was compared for Bi. No measured shift was compared for Zr.", "limits": "There is no silicon channel, gate metal or fixed charge, and the layer was put at the interface by hand. The potentials have no explicit long-range electrostatics. PET-MAD's energies favour large dipoles more than r²SCAN's do, so it probably exaggerates differences between layers. The slab's free faces can set its gap. The melt's height is fixed by an assumed volume for each oxide, which the added thickness mostly repeats.", "note": "This is one small glass. Its step scatters from glass to glass by 0.6 to 1.2 V, depending on the layer, so only the mean of many is a prediction. A state's shares are as the DFT code divides it among the atoms, and another division would give other shares.", "zero_of_the_shifts": "The blank only adds HfO₂ to HfO₂, which should shift nothing, yet its vacuum step lies 0.26 ± 0.05 V from that of the stack with no layer, for an unknown cause. So the zero of these shifts is unsure by about that much, and those from the blank were mostly more negative than the measured ones.", "threshold_shift_of_all_cells_V": {"mean": -0.333, "standard_error": 0.068, "cells": 127, "mean_from_the_stack_with_no_layer": -0.069}, "r2SCAN": {"vacuum_step_hafnia_less_silica_eV": -0.525, "slab_gap_eV": 3.954, "highest_filled_state_shares": {"O": 0.95, "Si": 0.0, "Hf": 0.04, "Bi": 0.0, "Zr": 0.0}, "lowest_empty_state_shares": {"O": 0.42, "Si": 0.0, "Hf": 0.06, "Bi": 0.44, "Zr": 0.07}, "threshold_shift_V": -1.177, "largest_force_left_eV_per_angstrom": 0.28, "dopants": {"Bi": {"effective_coordination_number": 3.89, "oxygen_bond_angstrom": 2.183, "share_of_its_oxygens_on_Si": 0.31, "share_of_its_oxygens_on_Hf": 0.62}, "Zr": {"effective_coordination_number": 5.11, "oxygen_bond_angstrom": 2.073, "share_of_its_oxygens_on_Si": 0.33, "share_of_its_oxygens_on_Hf": 0.62}}, "Si_O_Si_bridges": 41, "oxygens_on_one_Si": 13, "O_O_bonds": 0}, "structure_from_the_learned_potentials": {"cell_angstrom": [10.5, 10.5, 29.0], "elements": "O O O O O Si Si Si Si O Si Si O O O O O O O O Si Si O O Si Si O O O O Si O O Si Si O O Si O O Si Si Si Si O Si O O O O O O Si Si O O O Si O O O O O Si O O O O O Si O O Hf O Hf Hf Hf Hf O O O O O O O O O O O Hf O O O O O O O O O O O O O O Hf Hf Hf O O O O O Hf Hf Hf O O O O O Hf Hf Hf Hf Hf Hf O Hf O Hf Hf O O O O O Hf Hf O O Hf O O O O Bi O O Bi O Zr O O O Zr O Zr O O Zr O O O O Bi Bi", "tags": "0110100111100100111001010110001111000011111110111000011100000000001110012211112111212112212221211212122112122121212112121221222211221111212221121111111111111111111111", "positions_angstrom": [[1.5, 6.109, 8.397], [7.084, 10.235, 20.261], [0.438, 0.766, 11.69], [9.453, 1.032, 5.07], [10.053, 7.864, 12.283], [4.208, 8.184, 6.075], [9.647, 2.476, 5.865], [8.869, 7.602, 11.213], [2.604, 8.187, 10.338], [6.254, 8.818, 15.763], [7.007, 5.031, 9.109], [3.072, 6.487, 8.263], [7.533, 4.379, 7.766], [8.032, 6.32, 11.771], [8.498, 3.562, 5.451], [2.8, 2.696, 7.389], [1.916, 1.442, 9.528], [8.997, 3.91, 12.41], [3.564, 9.496, 10.321], [9.347, 2.106, 7.428], [7.524, 4.675, 6.18], [7.709, 4.729, 11.782], [7.769, 8.031, 7.508], [3.329, 3.883, 17.813], [6.704, 9.218, 7.538], [0.337, 7.241, 8.726], [7.855, 8.878, 11.238], [3.265, 4.152, 5.305], [8.193, 6.123, 5.795], [9.105, 8.671, 5.268], [0.152, 3.979, 12.087], [6.025, 9.358, 13.172], [9.645, 0.85, 9.493], [6.916, 10.041, 11.973], [9.963, 10.041, 5.581], [0.976, 9.902, 5.062], [5.645, 8.907, 6.353], [2.952, 1.328, 8.254], [5.857, 0.181, 10.888], [0.331, 3.184, 10.667], [0.931, 7.095, 12.688], [5.238, 9.368, 14.64], [0.448, 1.543, 10.278], [10.418, 5.229, 16.043], [9.574, 7.11, 9.794], [2.338, 2.895, 5.832], [7.82, 0.721, 12.578], [3.445, 6.902, 9.791], [3.84, 5.029, 13.991], [3.351, 7.867, 7.428], [0.69, 3.065, 5.7], [9.98, 10.101, 7.203], [4.397, 5.188, 5.943], [4.914, 10.154, 9.678], [5.836, 9.106, 8.891], [0.716, 5.494, 12.219], [5.934, 4.643, 5.74], [2.359, 10.478, 5.677], [3.961, 5.355, 7.511], [3.424, 9.337, 5.255], [2.252, 0.192, 7.309], [2.692, 1.472, 5.082], [4.458, 0.77, 8.517], [8.807, 7.499, 6.402], [10.143, 7.243, 7.265], [4.354, 6.725, 5.328], [1.262, 8.423, 9.405], [7.724, 4.174, 10.244], [6.076, 6.198, 9.358], [9.003, 0.622, 7.985], [7.481, 0.161, 7.555], [2.144, 7.774, 11.83], [3.943, 4.99, 23.509], [5.093, 3.238, 23.934], [7.989, 8.273, 19.861], [3.309, 4.396, 15.781], [7.241, 4.362, 15.901], [2.885, 1.382, 19.808], [10.343, 3.248, 23.938], [10.262, 6.662, 16.825], [5.327, 3.701, 16.217], [6.69, 3.21, 20.286], [2.651, 3.246, 23.885], [5.44, 5.063, 18.873], [5.413, 4.99, 22.12], [9.008, 6.42, 19.58], [3.792, 6.742, 19.53], [5.412, 8.491, 22.118], [10.339, 10.247, 23.933], [5.581, 10.203, 18.734], [7.898, 10.246, 23.884], [7.94, 8.495, 21.926], [5.414, 1.493, 22.115], [1.688, 1.368, 17.988], [2.648, 10.243, 23.881], [1.483, 5.253, 15.606], [2.08, 9.876, 15.842], [2.692, 1.498, 21.926], [6.653, 6.762, 20.306], [2.69, 8.497, 21.921], [2.644, 2.484, 15.314], [5.09, 10.242, 23.931], [5.088, 6.74, 23.933], [6.681, 8.531, 18.379], [3.204, 0.932, 16.332], [1.278, 10.248, 22.408], [2.834, 8.572, 19.735], [7.941, 4.994, 21.929], [10.339, 6.744, 23.934], [7.081, 6.278, 17.136], [7.896, 6.748, 23.884], [1.208, 5.081, 18.788], [6.532, 3.242, 22.408], [5.387, 3.125, 18.25], [1.282, 3.248, 22.41], [0.531, 2.99, 13.319], [1.422, 7.125, 20.367], [7.943, 1.497, 21.927], [7.419, 3.835, 17.836], [7.9, 3.246, 23.885], [3.087, 4.77, 19.656], [3.941, 8.491, 23.507], [9.191, 8.495, 23.512], [5.222, 6.968, 18.003], [6.528, 6.742, 22.409], [9.194, 4.994, 23.513], [2.647, 6.747, 23.877], [3.946, 1.492, 23.509], [9.678, 8.804, 18.945], [7.546, 4.976, 19.613], [6.529, 10.243, 22.408], [0.162, 8.497, 22.122], [1.605, 3.051, 20.239], [4.141, 3.006, 19.998], [4.197, 10.238, 20.177], [10.258, 0.761, 14.553], [9.195, 1.497, 23.513], [0.267, 6.896, 18.766], [0.164, 1.501, 22.122], [2.692, 4.992, 21.924], [1.276, 6.746, 22.405], [9.673, 1.271, 18.725], [4.252, 1.23, 18.029], [0.162, 4.996, 22.12], [6.572, 6.057, 14.665], [7.91, 7.462, 15.583], [10.206, 3.85, 16.883], [3.837, 6.441, 16.587], [1.523, 1.037, 13.511], [6.343, 4.42, 12.508], [8.039, 1.718, 19.787], [9.069, 5.278, 15.114], [4.657, 0.302, 15.111], [3.987, 8.311, 14.522], [8.954, 1.947, 13.646], [1.248, 7.444, 14.215], [2.467, 7.818, 15.78], [1.642, 8.295, 17.956], [6.682, 1.381, 18.324], [0.273, 3.129, 18.633], [7.835, 2.695, 14.971], [9.193, 3.547, 19.792], [1.593, 10.238, 20.211], [4.178, 8.834, 18.017], [5.194, 6.17, 13.046], [0.196, 10.207, 17.611]]}, "structure_after_r2SCAN": {"cell_angstrom": [10.5, 10.5, 29.0], "elements": "O O O O O Si Si Si Si O Si Si O O O O O O O O Si Si O O Si Si O O O O Si O O Si Si O O Si O O Si Si Si Si O Si O O O O O O Si Si O O O Si O O O O O Si O O O O O Si O O Hf O Hf Hf Hf Hf O O O O O O O O O O O Hf O O O O O O O O O O O O O O Hf Hf Hf O O O O O Hf Hf Hf O O O O O Hf Hf Hf Hf Hf Hf O Hf O Hf Hf O O O O O Hf Hf O O Hf O O O O Bi O O Bi O Zr O O O Zr O Zr O O Zr O O O O Bi Bi", "tags": "0110100111100100111001010110001111000011111110111000011100000000001110012211112111212112212221211212122112122121212112121221222211221111212221121111111111111111111111", "positions_angstrom": [[1.5, 6.109, 8.397], [7.414, 9.521, 20.156], [0.339, 0.935, 11.685], [9.453, 1.032, 5.07], [10.086, 7.736, 12.318], [4.208, 8.184, 6.075], [9.647, 2.476, 5.865], [8.942, 7.334, 11.243], [2.587, 8.176, 10.349], [6.561, 8.283, 15.541], [7.124, 4.821, 9.225], [3.072, 6.487, 8.263], [7.533, 4.379, 7.766], [8.259, 5.979, 11.846], [8.498, 3.562, 5.451], [2.8, 2.696, 7.389], [1.936, 1.36, 9.534], [9.326, 3.559, 12.377], [3.54, 9.494, 10.298], [9.347, 2.106, 7.428], [7.524, 4.675, 6.18], [8.025, 4.362, 11.766], [7.769, 8.031, 7.508], [3.707, 3.159, 17.688], [6.704, 9.218, 7.538], [0.331, 7.198, 8.733], [7.839, 8.512, 11.101], [3.265, 4.152, 5.305], [8.193, 6.123, 5.795], [9.105, 8.671, 5.268], [0.445, 3.889, 11.985], [6.039, 8.873, 12.986], [9.639, 0.853, 9.479], [6.952, 9.662, 11.9], [9.963, 10.041, 5.581], [0.976, 9.902, 5.062], [5.645, 8.907, 6.353], [2.952, 1.328, 8.254], [5.92, -0.002, 10.899], [0.496, 3.226, 10.482], [1.004, 6.991, 12.682], [5.419, 8.781, 14.522], [0.449, 1.577, 10.214], [10.798, 4.715, 15.955], [9.613, 6.912, 9.792], [2.338, 2.895, 5.832], [7.981, 0.195, 12.564], [3.444, 6.908, 9.786], [4.173, 4.385, 13.895], [3.351, 7.867, 7.428], [0.69, 3.065, 5.7], [9.98, 10.101, 7.203], [4.397, 5.188, 5.943], [4.915, 10.112, 9.677], [5.802, 9.056, 8.858], [0.822, 5.463, 12.037], [5.934, 4.643, 5.74], [2.359, 10.478, 5.677], [3.961, 5.355, 7.511], [3.424, 9.337, 5.255], [2.252, 0.192, 7.309], [2.692, 1.472, 5.082], [4.458, 0.77, 8.517], [8.807, 7.499, 6.402], [10.143, 7.243, 7.265], [4.354, 6.725, 5.328], [1.226, 8.392, 9.43], [8.085, 3.971, 10.168], [6.078, 5.818, 9.681], [9.003, 0.622, 7.985], [7.481, 0.161, 7.555], [2.156, 7.814, 11.856], [4.301, 4.273, 23.397], [5.451, 2.522, 23.822], [8.338, 7.564, 19.757], [3.712, 3.842, 15.729], [7.61, 3.744, 15.756], [3.282, 0.704, 19.696], [10.701, 2.532, 23.826], [10.541, 6.086, 16.809], [5.689, 3.066, 16.074], [7.066, 2.501, 20.169], [3.009, 2.53, 23.773], [5.793, 4.315, 18.77], [5.771, 4.273, 22.008], [9.345, 5.698, 19.518], [4.185, 5.989, 19.507], [5.77, 7.775, 22.006], [10.697, 9.531, 23.821], [5.954, 9.506, 18.63], [8.255, 9.529, 23.771], [8.297, 7.779, 21.814], [5.772, 0.776, 22.003], [2.075, 0.846, 17.908], [3.006, 9.527, 23.768], [1.896, 4.909, 15.587], [2.434, 9.208, 15.967], [3.05, 0.782, 21.814], [6.967, 6.07, 20.145], [3.048, 7.78, 21.809], [2.905, 1.96, 15.174], [5.448, 9.526, 23.818], [5.446, 6.024, 23.821], [7.12, 7.877, 18.198], [3.43, 0.357, 16.246], [1.636, 9.532, 22.296], [3.252, 7.803, 19.658], [8.299, 4.278, 21.816], [10.697, 6.028, 23.822], [7.421, 5.605, 17.054], [8.254, 6.032, 23.772], [1.626, 4.372, 18.715], [6.89, 2.526, 22.296], [5.77, 2.409, 18.083], [1.639, 2.532, 22.298], [1.201, 3.077, 13.143], [1.794, 6.409, 20.291], [8.301, 0.781, 21.815], [7.788, 3.143, 17.68], [8.258, 2.529, 23.773], [3.494, 4.034, 19.572], [4.299, 7.775, 23.394], [9.549, 7.778, 23.399], [5.629, 6.253, 17.984], [6.885, 6.025, 22.297], [9.552, 4.278, 23.4], [3.005, 6.03, 23.764], [4.304, 0.775, 23.397], [10.093, 8.054, 19.033], [7.909, 4.258, 19.489], [6.887, 9.527, 22.296], [0.52, 7.78, 22.009], [1.973, 2.347, 20.142], [4.547, 2.274, 19.871], [4.546, 9.556, 20.082], [10.833, 0.622, 14.34], [9.553, 0.781, 23.4], [0.62, 6.131, 18.733], [0.522, 0.784, 22.01], [3.05, 4.275, 21.812], [1.634, 6.029, 22.293], [10.052, 0.608, 18.666], [4.614, 0.491, 17.88], [0.52, 4.28, 22.007], [6.921, 5.457, 14.572], [8.223, 6.882, 15.549], [10.672, 3.3, 16.753], [4.239, 5.768, 16.529], [2.033, 1.138, 13.282], [6.641, 3.918, 12.377], [8.412, 1.016, 19.688], [9.455, 4.751, 15.018], [4.828, -0.289, 14.988], [4.233, 7.642, 14.475], [9.325, 1.409, 13.361], [1.366, 7.072, 14.224], [2.732, 7.127, 15.763], [2.079, 7.44, 17.908], [7.055, 0.683, 18.21], [0.657, 2.476, 18.503], [8.242, 2.189, 14.737], [9.552, 2.873, 19.642], [1.908, 9.508, 19.906], [4.598, 8.064, 18.032], [5.473, 5.632, 13.003], [0.728, 9.459, 17.847]]}, "run_times": ["melt and quench of 2 cells with the learned potential PET-MAD, 64 runs (166 atoms): 2,964 to 5,564 s each on 4 vCPUs (AMD EPYC).", "r²SCAN relaxation, 128 runs (166 atoms): 110 to 725 s each on 16 vCPUs (AMD EPYC, Intel Xeon).", "HSE06 single point, 4 runs (166 atoms): 494 to 808 s each on 16 vCPUs (AMD EPYC, Intel Xeon)."]}